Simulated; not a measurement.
{"series": "infrared bands: on α-cristobalite SiO₂(101) with 4.9 single silanols per nm²: a precursor of Mo binds at O–H and loses Cl as HCl", "what_changes": "the rest of the precursor", "about": "These values are gathered from the members' own records, and the series may have further members that aren't given here. A pair of members is compared in the methods that have both. The methods disagree on it if two put it in opposite orders, each by more than any stated margin, and it's otherwise too close to tell if one is within that margin. Signs are counted likewise. A percentage is null where the mean size is within the margin. Agreement between methods doesn't show that they're right.", "quantities": [{"quantity": "the harmonic wavenumber of the mean O–H stretch of OH on A, after the step, in cm⁻¹", "methods_and_checks": ["Plane-wave PAW DFT on slabs in VASP 6.6.1, with each method's force constants at its own minimum, for the atoms around the named group alone. In the quantity's name, M stands for an added group's central atom, A for one of the face's own atoms other than C, N, O or a chalcogen, and Hal for a halogen. A mean is over r²SCAN+rVV10's modes of that motion, by our code's assignment, whatever their phase or intensity, so neither it nor a highest mode need be where a member's band peaks. The other methods' modes are matched to those. Anharmonicity, which these values lack, lowers a stretch of H by about 4%, or more if it's hydrogen-bonded. Against 27 measured bands of groups on oxides and nitrides, mostly as powders or films, r²SCAN+rVV10's wavenumbers (with anharmonicity for stretches of H, and otherwise harmonic) are a median 1.5% off, or 27 cm⁻¹, with 11 too high. 25 are within 6%, and the worst is 9% off. Of 24 differences of 20 cm⁻¹ or more between like bands, 19 have the right sign, and their median error is 60%. 2 more measured bands couldn't be matched with a calculated one. 1 hadn't finished, and couldn't turn the verdict. That missed our marks, which were a median of 2.5%, nine in ten within 6%, four signs in five, and differences to 50%."], "members": [{"member": "MoCl₅", "note": "Here it's the mean O–H stretch of OH on Si.", "r²SCAN+rVV10": 3815.0, "rev-vdW-DF2": 3685.0, "PBEsol": 3711.0}, {"member": "MoOCl₄", "note": "Here it's the mean O–H stretch of OH on Si.", "r²SCAN+rVV10": 3810.0, "rev-vdW-DF2": 3677.0, "PBEsol": 3702.0}], "agreement": {"margin": 10.0, "all methods": {"on_each_member's_sign": {"agree": 2, "disagree": 0}, "on_each_pair's_order": {"agree": 0, "disagree": 0, "too_close_to_tell": 1}}, "rev-vdW-DF2 against r²SCAN+rVV10": {"on_each_member's_sign": {"agree": 2, "disagree": 0}, "on_each_pair's_order": {"agree": 0, "disagree": 0, "too_close_to_tell": 1}, "mean_difference": -132.0, "mean_absolute_difference_as_percent_of_the_mean_size": 3.4, "mean_absolute_difference_in_changes_between_members_as_percent_of_their_mean_size": null}, "PBEsol against r²SCAN+rVV10": {"on_each_member's_sign": {"agree": 2, "disagree": 0}, "on_each_pair's_order": {"agree": 0, "disagree": 0, "too_close_to_tell": 1}, "mean_difference": -106.0, "mean_absolute_difference_as_percent_of_the_mean_size": 2.8, "mean_absolute_difference_in_changes_between_members_as_percent_of_their_mean_size": null}}}, {"quantity": "the harmonic wavenumber of the mean O–H stretch of hydrogen-bonded OH on A, after the step, in cm⁻¹", "methods_and_checks": ["Plane-wave PAW DFT on slabs in VASP 6.6.1, with each method's force constants at its own minimum, for the atoms around the named group alone. In the quantity's name, M stands for an added group's central atom, A for one of the face's own atoms other than C, N, O or a chalcogen, and Hal for a halogen. A mean is over r²SCAN+rVV10's modes of that motion, by our code's assignment, whatever their phase or intensity, so neither it nor a highest mode need be where a member's band peaks. The other methods' modes are matched to those. Anharmonicity, which these values lack, lowers a stretch of H by about 4%, or more if it's hydrogen-bonded. Against 27 measured bands of groups on oxides and nitrides, mostly as powders or films, r²SCAN+rVV10's wavenumbers (with anharmonicity for stretches of H, and otherwise harmonic) are a median 1.5% off, or 27 cm⁻¹, with 11 too high. 25 are within 6%, and the worst is 9% off. Of 24 differences of 20 cm⁻¹ or more between like bands, 19 have the right sign, and their median error is 60%. 2 more measured bands couldn't be matched with a calculated one. 1 hadn't finished, and couldn't turn the verdict. That missed our marks, which were a median of 2.5%, nine in ten within 6%, four signs in five, and differences to 50%."], "members": [{"member": "MoCl₅", "note": "Here it's the mean O–H stretch of hydrogen-bonded OH on Si.", "r²SCAN+rVV10": 3630.0, "rev-vdW-DF2": 3485.0, "PBEsol": 3430.0}, {"member": "MoOCl₄", "note": "Here it's the mean O–H stretch of hydrogen-bonded OH on Si.", "r²SCAN+rVV10": 3672.0, "rev-vdW-DF2": 3521.0, "PBEsol": 3431.0}], "agreement": {"margin": 10.0, "all methods": {"on_each_member's_sign": {"agree": 2, "disagree": 0}, "on_each_pair's_order": {"agree": 0, "disagree": 0, "too_close_to_tell": 1}}, "rev-vdW-DF2 against r²SCAN+rVV10": {"on_each_member's_sign": {"agree": 2, "disagree": 0}, "on_each_pair's_order": {"agree": 1, "disagree": 0}, "mean_difference": -148.0, "mean_absolute_difference_as_percent_of_the_mean_size": 4.1, "mean_absolute_difference_in_changes_between_members_as_percent_of_their_mean_size": 14.3}, "PBEsol against r²SCAN+rVV10": {"on_each_member's_sign": {"agree": 2, "disagree": 0}, "on_each_pair's_order": {"agree": 0, "disagree": 0, "too_close_to_tell": 1}, "mean_difference": -220.0, "mean_absolute_difference_as_percent_of_the_mean_size": 6.0, "mean_absolute_difference_in_changes_between_members_as_percent_of_their_mean_size": 97.6}}}, {"quantity": "the harmonic wavenumber of the highest heavy-atom stretch of OH on A, after the step, in cm⁻¹", "methods_and_checks": ["Plane-wave PAW DFT on slabs in VASP 6.6.1, with each method's force constants at its own minimum, for the atoms around the named group alone. In the quantity's name, M stands for an added group's central atom, A for one of the face's own atoms other than C, N, O or a chalcogen, and Hal for a halogen. A mean is over r²SCAN+rVV10's modes of that motion, by our code's assignment, whatever their phase or intensity, so neither it nor a highest mode need be where a member's band peaks. The other methods' modes are matched to those. Anharmonicity, which these values lack, lowers a stretch of H by about 4%, or more if it's hydrogen-bonded. Against 27 measured bands of groups on oxides and nitrides, mostly as powders or films, r²SCAN+rVV10's wavenumbers (with anharmonicity for stretches of H, and otherwise harmonic) are a median 1.5% off, or 27 cm⁻¹, with 11 too high. 25 are within 6%, and the worst is 9% off. Of 24 differences of 20 cm⁻¹ or more between like bands, 19 have the right sign, and their median error is 60%. 2 more measured bands couldn't be matched with a calculated one. 1 hadn't finished, and couldn't turn the verdict. That missed our marks, which were a median of 2.5%, nine in ten within 6%, four signs in five, and differences to 50%."], "members": [{"member": "MoCl₅", "note": "Here it's the highest heavy-atom stretch of OH on Si.", "r²SCAN+rVV10": 990.0, "rev-vdW-DF2": 961.0, "PBEsol": 973.0}, {"member": "MoOCl₄", "note": "Here it's the highest heavy-atom stretch of OH on Si.", "r²SCAN+rVV10": 989.0, "rev-vdW-DF2": 959.0, "PBEsol": 971.0}], "agreement": {"margin": 10.0, "all methods": {"on_each_member's_sign": {"agree": 2, "disagree": 0}, "on_each_pair's_order": {"agree": 0, "disagree": 0, "too_close_to_tell": 1}}, "rev-vdW-DF2 against r²SCAN+rVV10": {"on_each_member's_sign": {"agree": 2, "disagree": 0}, "on_each_pair's_order": {"agree": 0, "disagree": 0, "too_close_to_tell": 1}, "mean_difference": -29.5, "mean_absolute_difference_as_percent_of_the_mean_size": 3.0, "mean_absolute_difference_in_changes_between_members_as_percent_of_their_mean_size": null}, "PBEsol against r²SCAN+rVV10": {"on_each_member's_sign": {"agree": 2, "disagree": 0}, "on_each_pair's_order": {"agree": 0, "disagree": 0, "too_close_to_tell": 1}, "mean_difference": -17.5, "mean_absolute_difference_as_percent_of_the_mean_size": 1.8, "mean_absolute_difference_in_changes_between_members_as_percent_of_their_mean_size": null}}}]}